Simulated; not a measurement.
{"formula": "Sc3Co2Zn9", "space_group": "Immm", "property": "altermagnetism and spin splitting", "method": {"name": "r²SCAN", "program": "dft", "known_error": "Its classing of a given order agreed with a second analysis for all 137 antiferromagnets in our tests, so it is as sure as the calculated order and structure."}, "notes": ["The remaining notes are on the crystal's structure and ground state.", "r²SCAN puts the magnetic metals Cr, Fe and Co too low in energy beside many of their compounds, so one that has been made can seem unstable, most of all where that element is among its competing phases.", "r²SCAN can give a metal moments that are too large, or that the real one lacks, and can choose the wrong order."], "values": {"is_altermagnet": false, "largest_spin_moment_within_a_sphere_μB": 1.42}, "structure": {"cell": {"a": 4.195, "b": 8.865, "c": 11.592}, "sites": [["Sc", "2a", 0, 0, 0], ["Sc", "4i", 0, 0, 0.3064], ["Co", "4h", 0, 0.1677, 0.5], ["Zn", "2d", 0.5, 0, 0.5], ["Zn", "8l", 0, 0.2768, 0.1267], ["Zn", "8l", 0, 0.362, 0.3457]], "relaxed_in": "r²SCAN", "starting_structure": "a calculated one from the Alexandria database"}, "ground_state": {"method": "r²SCAN", "program": "dft", "energy_above_hull_meV_per_atom": 57, "magnetic_order": "antiferromagnetic"}, "notes_on_the_results": {"notes": ["In the calculated order, spins are opposed in all of the Co–Co pairs at 2.97 Å and in all at 4.19 Å. The real crystal's pattern can be another.", "It isn't an altermagnet, since a translation takes one spin's atoms to the other's, which makes the two spins' bands the same at every k-point. None of the orders that were searched is one."]}}